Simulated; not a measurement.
{"formula": "Ba2Ti4O9F2", "space_group": "C2/m", "property": "point defect", "of": {"defect": "O on F's site"}, "method": {"name": "HSE06 supercell at one k-point, with the atoms held where r²SCAN left them after a search in PBEsol, and corrected for its size", "program": "VASP 6.6.1, with our DFT code for the band gap and the permittivities, and pydefect 0.10.1 for the correction"}, "notes": ["Charges from +1 to −1 were calculated, in a supercell of 85 atoms whose images lie 10.4 Å apart. There, at one mean-value k-point, away from Γ, VASP relaxed ten defect structures with PBEsol, and then, with r²SCAN, the best at each charge that the defect held. A relaxation stops, often at its first step in the second functional, once it is predicted to gain under 4 meV more in the first or 8 meV in the second, and that gain is counted. One that runs out of steps may have up to 50 meV left. The size correction (after Kumagai and Oba) uses a static permittivity of 23 to 61 by axis.", "Each charge's spin was chosen at a k-point that splits degenerate levels, and in PBEsol unless another came close there, so a higher one may be the true one. Only the nearest neighbours are listed, so longer bonds may be left out.", "The remaining notes are on the crystal's structure and ground state.", "The gap in r²SCAN is typically 20 to 30% too narrow, by our tests."], "caution": "Some of these results are doubtful; see the notes after them.", "structure": {"cell": {"a": 14.779, "b": 3.906, "c": 10.372, "beta": 133.64}, "sites": [["Ba", "4i", 0.4267, 0, 0.1461], ["Ti", "4i", 0.1182, 0, 0.5467], ["Ti", "4i", 0.1665, 0, 0.2333], ["O", "2a", 0, 0, 0], ["O", "4i", 0.0618, 0, 0.6602], ["O", "4i", 0.1194, 0, 0.35], ["O", "4i", 0.3045, 0, 0.7565], ["O", "4i", 0.3536, 0, 0.4359], ["F", "4i", 0.2154, 0, 0.0759]], "relaxed_in": "r²SCAN", "starting_structure": "a guess, made by putting other elements into another crystal's structure, and relaxing or resizing it with learned potentials"}, "values": {"host_band_gap_eV": 4.11, "stable_charges": [1, 0, -1], "transition_levels": [{"charges": "+1/0", "above_valence_band_eV": 0.63, "below_conduction_band_eV": 3.49}, {"charges": "0/-1", "above_valence_band_eV": 1.27, "below_conduction_band_eV": 2.84}]}, "ground_state": {"method": "r²SCAN", "program": "our DFT code", "energy_above_hull_meV_per_atom": 2, "magnetic_order": "none"}, "notes_on_the_results": {"notes": ["VASP then ran HSE06 on three of the defect's structures and on the perfect cell, with the atoms held. Those are the states that were stable in r²SCAN or might become so, and the hybrid hasn't tested any other charge. The valence-band top is the perfect cell's highest level, moved by r²SCAN's step from its k-point to the true top, and the gap of 4.1 eV is HSE06's by our DFT code.", "As the Fermi level rises through the gap, the defect's charge goes from +1 to 0, then −1. (+1/0) lies 0.63 eV above the valence-band top and 3.49 eV below the conduction-band bottom. (0/−1) lies 1.27 eV above the valence-band top and 2.84 eV below the conduction-band bottom.", "Counting from the valence-band top, the study from r²SCAN's energies, in the same gap, has (+1/0) at 0.80 eV; (0/−1) at 1.27 eV. Not all of that study's levels are settled.", "At a charge of −1, it has 1 Ti at 1.78 Å and 3 Ba at 2.64 to 2.72 Å, where F had 1 Ti at 2.19 Å and 3 Ba at 2.62 to 2.67 Å. At a charge of 0, with one unpaired electron and 75% of the atoms' spin on one O, it has 1 Ti at 2.01 Å and 3 Ba at 2.64 to 2.81 Å, where F had 1 Ti at 2.19 Å and 3 Ba at 2.62 to 2.67 Å. At a charge of +1, with two unpaired electrons and 65% of the atoms' spin on two O, it has 1 Ti at 1.94 Å and 3 Ba at 2.70 to 2.74 Å, where F had 1 Ti at 2.19 Å and 3 Ba at 2.62 to 2.67 Å.", "At a charge of +1, HSE06 leaves a force of 1.0 eV/Å, net of any in the perfect cell, on an atom, so that state might gain up to some tenths of an eV by relaxing.", "In the study in r²SCAN, the last hole at a charge of +1 is bound hardly more deeply, if at all, than one that traps itself in the perfect crystal, which gains 0.68 eV with its self-interaction avoided. So it may belong or pass to the host, and that charge may not be stable. In such a compound of Ti, HSE06's gap may be too wide as well as too narrow, and the levels' depths err with it."], "on_the_method": {"known_error": "This sort of defect wasn't checked systematically, but donors' levels deeper than 0.1 eV were 0.3 eV from measured ones on average, and anion vacancies' 0.5 eV."}}, "run_times": {"this_property": ["Our DFT code, r²SCAN single point (17 atoms, 48 k-points): 12 s on 4 vCPUs (Intel Xeon).", "Our DFT code, HSE06 single point with band energies (17 atoms, 60 k-points, bands at 6 k-points): 3.1 min on 16 vCPUs (Intel Xeon).", "Our DFT code, r²SCAN single point with band energies (17 atoms, 81 k-points, bands at 4 k-points): 19 s on 4 vCPUs (AMD EPYC).", "Our DFT code, r²SCAN DFPT Γ-point phonons, permittivity and Born charges with their ground state (17 atoms, 48 k-points, further k-points of its own for the field's response): 38 s on 16 vCPUs (Intel Xeon).", "pydefect, finite-size charge corrections, 12 runs: 2 to 3 s each on 4 vCPUs, summing to 33 s.", "Its runs, timed or not, include those on the perfect crystal, and the semilocal search for the defect's structures."]}}